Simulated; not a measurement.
{"property": "XPS core-level shifts at a defect", "host": "germanium", "formula": "Ge", "space_group": "Fd-3m", "defect": "B on a site of Ge next to an interstitial O", "symbol": "B_Ge–O_i(-1)", "charge": -1, "series": ["Core-level shifts of O in germanium", "Core-level shifts of B in germanium", "Core-level shifts of the host's atoms around a guest on a site of Ge next to an interstitial O in germanium"], "method": "Every value is calculated by DFT, and not measured, in the plane-wave PAW program VASP 6.6.1. The cell has 216 sites, on the measured lattice (at 298 K, doi:10.1107/S0021889875010965), with one mean-value k-point, a cutoff of 410 eV, a finer grid for the density than usual and the PAW files B_GW, Ge_GW and O. The Ge that gets a hole has Ge_d_GW instead, whose d shell is in the valence, both with the hole and without, but not in the relaxation or the table of atoms. The start is the lowest state of this charge in an earlier search of many sites, shapes and spins, in r²SCAN and HSE06. Its relaxation is in the meta-GGA r²SCAN, as a closed shell. That state's bonds, charges and core levels are used to choose at most three atoms, within 5.5 Å of the defect. On that structure, r²SCAN, the screened hybrid HSE06 and the GGA PBEsol give each one's binding energy as the difference of two total energies (ΔSCF), without and with a whole core hole. Its electron leaves the cell, the valence electrons relax, and the atoms and the other core electrons are held. The hole has no spin, and there is no spin–orbit coupling. Such an energy holds a constant of the PAW file, so only its shift is given, from a reference in the same supercell. Our own code aligns each cell with the perfect one by its far atoms' core levels, and takes out the potential of a charged defect's images, as Kumagai and Oba's point charges (Phys. Rev. B 89, 195205) in the crystal's calculated static permittivity. Bader charges are from critic2, with the smooth valence density summed in the whole density's basins, so they can differ from all-electron ones. The warm-ups start from neutral atoms' density, which in a charged cell draws a harmless warning from VASP's mixer (BRMIX).", "definitions": "A positive shift is to a higher binding energy. It's that between two peaks of one sample, with one Fermi level, in the limit of few defects. A defect that moves the Fermi level also moves all the peaks together, which isn't counted. A charged defect's own potential is counted, with no screening by free carriers or by a nearby defect of the other sign. The initial-state part is from the Kohn–Sham core level in the ground state, and the screening part is the rest, which is negative where the electrons screen the hole better than at the reference. The final state is the one that an SCF with a closed shell reached, and there are no satellites, widths or intensities. Few atoms lie beside a dilute defect, so a shift doesn't show that its peak could be seen. A small v is a vacancy.", "lab_check": "This method missed its lab check, whose mark was a mean miss of 25%. On 36 shifts of a host's atom with one or two known bonds changed, r²SCAN's mean miss was 0.63 eV, or 56% of the measured shifts' mean size (59% in HSE06 and 52% in PBEsol). Of the 34 that were measured at 0.3 eV or more, it gave 33 the right sign and 1 almost no shift, but it gave the smaller shift of Si–H in silicon the wrong sign. All are lines of O, C, Si, Ge or As, so no metal's line was checked, and none was measured at a lone defect in a bulk crystal. They are of the same bond at a surface, at an interface or in a film, where its strain, screening and charge differ. Our shift was too large in 13 of the 14 where our defect was charged (mostly O–H), and too small in 15 of the 22 where it was neutral. On 6 shifts between two forms of a guest, mostly in heavily doped or implanted samples, r²SCAN's mean miss was 2.55 eV (89%), with every sign right. Most of that miss is from two shifts in SiO₂ between forms of opposite charge, which it made about 2.5 times too large.", "known_error": "In our tests in r²SCAN, a cell about twice as large moved 35 shifts at 16 charged defects by a mean 0.02 eV (1.5% of their mean size) and at most 0.08, and 12 shifts at 6 neutral ones by a mean 0.04 eV (6%) and at most 0.15, at a deep defect in silicon. A cutoff of 600 eV with harder PAW files for the light elements moved 20 shifts by a mean 0.01 eV (0.7%). Like atoms' core levels in the perfect cells differ by up to 0.04 eV, and mostly by under 0.01, so a shift of under 0.1 eV means little. Searching 61 defects again, with three times the random moves, found a lower state at 7 of their 183 stable charges (4%).", "notes": ["With one k-point, atoms that should be alike beside a deep defect in silicon can differ in their places and shifts, and the most shifted of them is the one given. This host's narrow gap probably gives it the same error.", "In our test on one pair of gas molecules, the frozen core of this PAW file for B made the B 1s shift 7% larger than all-electron ΔSCF's in PySCF."], "lines": [{"line": "O 1s", "atom": "O1", "which": "the defect's own O", "neighbours_in_r²SCAN": "1 B at 1.37 Å and 1 Ge at 1.79 Å", "Bader_charge_in_r²SCAN_e": -1.47, "against": "the line of O_i(0) in the same crystal", "shift_eV": {"r²SCAN": 0.31, "HSE06": 0.26, "PBEsol": 0.33}, "agreement_between_methods": "The three methods agree on the sign. They span 0.07 eV, or 23% of their mean size.", "parts_in_r²SCAN_eV": {"initial_state": 0.05, "screening": 0.26}, "alignment_and_images_included_in_r²SCAN_eV": -0.17, "reference_sites_in_r²SCAN": [{"neighbours": "2 Ge at 1.79 Å", "Bader_charge_e": -1.22}]}, {"line": "B 1s", "atom": "B2", "which": "the defect's own B", "neighbours_in_r²SCAN": "1 O at 1.37 Å and 3 Ge at 2.15 to 2.17 Å", "Bader_charge_in_r²SCAN_e": 0.74, "against": "the line of B_Ge(-1) in the same crystal", "shift_eV": {"r²SCAN": 0.61, "HSE06": 0.55, "PBEsol": 0.53}, "agreement_between_methods": "The three methods agree on the sign. They span 0.08 eV, or 14% of their mean size.", "parts_in_r²SCAN_eV": {"initial_state": 0.12, "screening": 0.49}, "alignment_and_images_included_in_r²SCAN_eV": 0.02, "reference_sites_in_r²SCAN": [{"neighbours": "4 Ge at 2.14 to 2.15 Å", "Bader_charge_e": -0.29}]}, {"line": "Ge 2p", "atom": "Ge3", "which": "the Ge whose bonds the defect changes most, or one of several such, which is on or near a site of its own, 1.8 Å from the nearest part of the defect", "neighbours_in_r²SCAN": "1 O at 1.79 Å and 3 Ge at 2.43 Å", "Bader_charge_in_r²SCAN_e": 0.56, "against": "the line of Ge in the perfect crystal", "shift_eV": {"r²SCAN": 0.18, "HSE06": 0.18, "PBEsol": 0.15}, "agreement_between_methods": "The three methods agree on the sign. They span 0.03 eV, or 18% of their mean size.", "parts_in_r²SCAN_eV": {"initial_state": -0.07, "screening": 0.25}, "alignment_and_images_included_in_r²SCAN_eV": -0.15, "reference_sites_in_r²SCAN": [{"neighbours": "4 Ge at 2.45 Å", "Bader_charge_e": 0.0}]}], "structure_in_r²SCAN": {"shape": "One O lies between the sites, with 1 B at 1.37 Å and 1 Ge at 1.79 Å. One B lies on a 4-fold site of Ge, with 1 O at 1.37 Å and 3 Ge at 2.15 to 2.17 Å. Those two atoms are 1.37 Å apart.", "largest_force_eV_per_Å": 0.03, "triplet_above_the_closed_shell_at_this_structure_and_k_point_eV": 0.72, "references": {"B_Ge(-1)": "One B lies on a 4-fold site of Ge, with 4 Ge at 2.14 to 2.15 Å.", "O_i(0)": "One O lies between the sites, with 2 Ge at 1.79 Å. Of the host's other atoms, these have drawn apart: Ge–Ge from 2.45 to 3.36 Å."}, "primitive_cell_Å": ["0.0000 2.8289 -2.8289", "-2.8285 -2.8288 0.0000", "0.0000 2.8289 2.8289"], "supercell_matrix": [[3, 6, 3], [3, 0, 3], [3, 0, -3]], "nearest_image_Å": 17}, "run_times": ["r²SCAN relaxation in VASP, with core levels and a triplet's single point, 2 runs (216 to 217 atoms): 1,087 to 4,106 s each on 16 vCPUs (AMD EPYC, Intel Xeon).", "r²SCAN relaxation of the perfect cell in VASP, with core levels (216 atoms): 403 s on 16 vCPUs (AMD EPYC).", "r²SCAN relaxation in VASP, with no result: 1,777 s on 16 vCPUs (Intel Xeon).", "r²SCAN relaxation in VASP, with core levels and a triplet's single point (217 atoms): 1,812 s on 32 vCPUs (AMD EPYC).", "r²SCAN single point in VASP, and its Bader charges in critic2, 4 runs (216 to 217 atoms): 897 to 1,775 s each on 16 vCPUs (AMD EPYC).", "r²SCAN single points without a core hole and with each, in VASP, from a semilocal warm-up, 5 runs (216 to 217 atoms): 751 to 2,142 s each on 16 vCPUs (AMD EPYC, Intel Xeon).", "HSE06 single point without a core hole, in VASP, from a semilocal warm-up, 6 runs (216 to 217 atoms): 1,335 to 2,546 s each on 16 vCPUs (AMD EPYC, Intel Xeon).", "HSE06 single point with a core hole, in VASP, from a semilocal warm-up, 6 runs (216 to 217 atoms): 1,981 to 3,324 s each on 16 vCPUs (AMD EPYC).", "PBEsol single points without a core hole and with each, in VASP, from a semilocal warm-up, 5 runs (216 to 217 atoms): 379 to 1,983 s each on 16 vCPUs (AMD EPYC, Intel Xeon).", "PBEsol single point without a core hole, in VASP, from a semilocal warm-up (216 atoms): 180 s on 16 vCPUs (AMD EPYC)."]}